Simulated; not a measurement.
{"defect": "interstitial H", "place": "2.4 Å from the electrode's outer plane at interface 1", "stack": "amorphous HfO₂ between TiN(001) electrodes with 5.2 more O per nm²", "series": ["Interstitial H, in a stack of amorphous HfO₂ between TiN(001) electrodes with 5.2 more O per nm², by its depth", "Interstitials at interface 1, in a stack of amorphous HfO₂ between TiN(001) electrodes with 5.2 more O per nm², by the element", "Interstitial H at the interface, for amorphous HfO₂ between electrodes, by the electrode"], "model": "The clean cell has 301 atoms and an area of 116 Å², with sides of 10.8 and 10.8 Å. It repeats the electrode and the oxide with no vacuum, so it's a shorted capacitor with two interfaces, whose outer planes of metal are 20.0 Å apart. The electrode is 5 atomic planes of rock-salt TiN(001). It has r²SCAN's lattice. The oxide has 6 O atoms beyond its formula for each interface. So thin a glass lies partly in layers along the electrodes. In r²SCAN this glass's bands lie about 0.3 eV higher in its middle than near its faces, which a charged defect feels, and which the given edges average out. The learned potential PET-MAD melted the oxide and cooled it over 19 ps to its bulk's density, with springs that kept the electrode whole and the layers from mixing. r²SCAN took the lowest of 3 such stacks, tried 14 local disturbances on it (none of the last round lowered it by over 0.06 eV), and relaxed its atoms and period. It is one model, and a real interface has many structures. A barrier comes from a straight line through the oxide's inner potentials, extended towards the metal, though in a glass they can bend. ", "method": "Plane-wave PAW DFT, with waves that fade out about a cutoff of 510 eV and end at 561, a shifted 2×2×1 k-mesh and 0.2 eV of Gaussian smearing, extrapolated to none. The meta-GGA r²SCAN relaxed all the atoms. The screened hybrid HSE06, the meta-GGA LAK and the GGA PBEsol are single points on its structures. Each functional's last run had a search for lower electronic states, and a free spin unless a note says otherwise. A hybrid gives the oxide the widest gap of these, and is the least suited to the metal. The learned potential PET-MAD tried it in 14 voids of this region, and relaxed 30 more starts around the best. r²SCAN relaxed 5 of the resulting forms. Before r²SCAN's lowest form was chosen, another learned potential relaxed 64 distortions of the best so far, and r²SCAN relaxed 1 of the new forms that it gave. The lattice is the clean stack's. Every formation energy includes r²SCAN's step to a 4×4×1 mesh, which is +0.08 eV. The oxide's band edges are its bulk's in the same functional, lined up by the potential at its inner atoms. A glass's lie in the tails of its bands. The cell is neutral, so any charge on the defect comes from the electrodes, whose Fermi level sets it. Every value is for this cell's 8.6 × 10¹³ defects per cm², with no correction to a lone defect. Inside the oxide that density favours smaller charges, lowers a positive defect's levels and raises a negative one's. No value has vibrations or temperature.", "known_errors": "Against 10 measured barriers for electrons, in stacks with stoichiometric interfaces, HSE06 was 1.34 eV off on average (42% of their size), mostly too low. That failed our check, as it did no better between like cases than predicting no change. Against 8 measured barriers for electrons, in stacks with oxidised interfaces, HSE06 was 0.80 eV off on average (25% of their size), mostly too low. That failed our check, as it did no better between like cases than predicting no change. A defect's shift of the barrier had the measured sign in 9 of 9 cases in HSE06, as a median over sites, though 7 of those medians were under 0.1 eV. No formation energy or size of a shift was checked. Where this model's barriers differ from a real gate's, a defect inside the oxide can take another charge there, and its energy differs by about its charge times that. In r²SCAN, doubling the cell's area (at one k-point) lowered the formation energies of charged defects inside the oxide by 0.07 to 0.21 eV in HfO₂ (four cases, averaging 3.5% of their mean size) and by 0.4 to 0.5 eV in SiO₂ (three, 23%). It moved two in amorphous Al₂O₃ by −0.1 and +0.7 eV, the second of which had rebuilt the small cell's glass, and two at an interface by up to 0.06 eV. A harder search, from other random starts, agreed within 0.02 eV in 22 of 23 sampled cases, and lowered one O vacancy in a glass by 1.4 eV (23%). Both used only PET-MAD. Further starts from another learned potential lowered 5 of 50 cases by over 0.1 eV, by a median of 0.4 eV (19%) and up to 4.8, and the method says whether this case had those. No search annealed, so a lower form can still be missed, above all in a glass.", "conventions": "A formation energy exchanges atoms with H₂ molecules. Edges and peaks count from the Fermi level, and the near atoms' places from the defect, with z rising through the oxide from interface 1 to 2. The barrier runs from the Fermi level to the oxide's conduction edge. The bands' shift fades towards a far electrode because the two are shorted. The barrier's shift follows that of the bands back to the nearer interface, and a positive one raises the electrode's effective work function. A peak is one in the density of Kohn–Sham states on the oxide's atoms near the defect, between −5 and +2.8 eV, and isn't a charge transition level. An orbital of both spins that lay wholly on those atoms would count as two states.", "formation_energy_eV": {"HSE06": -0.45, "LAK": -0.29, "r²SCAN": -0.38, "PBEsol": -0.64}, "shift_of_that_barrier_eV": {"HSE06": -0.09, "LAK": -0.08, "r²SCAN": -0.08, "PBEsol": -0.07}, "agreement_of_the_functionals": {"formation_energy": "the same sign in all, with a spread of 0.35 eV, or 80% of its mean size", "shift_of_the_barrier": "the same sign in all, with a spread of 0.02 eV, or 25% of its mean size"}, "relaxed_structure": {"r²SCAN": {"bonds_angstrom": {"H302": {"O287": 0.97}}, "largest_move_of_a_host_atom_angstrom": {"within 5 Å": 0.31, "beyond": 0.07}, "near_atoms_angstrom": {"H302": [0.0, 0.0, 0.0], "O287": [-0.87, 0.27, -0.34], "O192": [1.23, -0.44], "Ti129": [-0.91, 0.0, -2.32], "O216": [-0.26, 1.33], "O212": [-0.61, -1.64, 1.93], "O188": [0.55, 2.56, -0.42], "N121": [1.2, 0.37, -2.46], "Hf199": [-1.42, 2.21, 0.95], "O145": [-0.16, 1.28, 2.54], "Hf134": [0.96, -0.54, 3.02], "Hf164": [-0.77, -3.07, 0.57], "Ti128": [1.54, -1.73, -2.27], "N127": [-0.48, -2.12, -2.53], "Ti125": [0.79, 2.43, -2.21], "O209": [-2.59, 0.98], "N122": [-1.3, 2.04, -2.53]}}}, "other_minima_without_the_electronic_search": {"r²SCAN": [{"eV_higher": 0.15, "bonded_to": "one O"}, {"eV_higher": 0.39, "bonded_to": "one O"}, {"eV_higher": 0.65, "bonded_to": "one N"}, {"eV_higher": 0.71, "bonded_to": "one O"}, {"eV_higher": 0.82, "bonded_to": "one N"}]}, "electrons": {"HSE06": {"those_edges_as_the_layer_of_defects_shifts_them_eV": {"valence": -2.85, "conduction": 2.71}, "peaks_that_it_adds_in_that_gap": "none found", "bader_electrons_gained_by_the_electrode": 0.32, "bader_charges": {"H302": 0.59, "O287": -1.27}, "their_changes_from_the_clean_stack": {"O287": -0.14}, "spin_on_the_near_atoms_muB": 0.0, "shift_of_the_oxide's_bands_eV_by_distance_from_that_interface": {"5 Å": -0.08, "8 Å": -0.07, "10 Å": -0.05, "13 Å": -0.04, "16 Å": -0.03}}, "LAK": {"those_edges_as_the_layer_of_defects_shifts_them_eV": {"valence": -2.21, "conduction": 2.37}, "peaks_that_it_adds_in_that_gap": "none found", "bader_electrons_gained_by_the_electrode": 0.32, "bader_charges": {"H302": 0.58, "O287": -1.26}, "their_changes_from_the_clean_stack": {"O287": -0.14}, "spin_on_the_near_atoms_muB": 0.0, "shift_of_the_oxide's_bands_eV_by_distance_from_that_interface": {"5 Å": -0.07, "8 Å": -0.06, "10 Å": -0.04, "13 Å": -0.04, "16 Å": -0.03}}, "r²SCAN": {"those_edges_as_the_layer_of_defects_shifts_them_eV": {"valence": -2.13, "conduction": 2.32}, "peaks_that_it_adds_in_that_gap": "none found", "bader_electrons_gained_by_the_electrode": 0.31, "bader_charges": {"H302": 0.59, "O287": -1.25}, "their_changes_from_the_clean_stack": {"O287": -0.15}, "spin_on_the_near_atoms_muB": 0.0, "shift_of_the_oxide's_bands_eV_by_distance_from_that_interface": {"5 Å": -0.07, "8 Å": -0.06, "10 Å": -0.04, "13 Å": -0.04, "16 Å": -0.03}}, "PBEsol": {"those_edges_as_the_layer_of_defects_shifts_them_eV": {"valence": -1.86, "conduction": 2.03}, "peaks_that_it_adds_in_that_gap": "none found", "bader_electrons_gained_by_the_electrode": 0.28, "bader_charges": {"H302": 0.59, "O287": -1.22}, "their_changes_from_the_clean_stack": {"O287": -0.17}, "spin_on_the_near_atoms_muB": 0.0, "shift_of_the_oxide's_bands_eV_by_distance_from_that_interface": {"5 Å": -0.06, "8 Å": -0.05, "10 Å": -0.04, "13 Å": -0.03, "16 Å": -0.03}}}, "run_times": ["survey of an interstitial's places with the learned potential PET-MAD (302 atoms): 91 s on 16 vCPUs (Intel Xeon).", "search of the defect's forms with the learned potential PET-MAD (302 atoms): 253 s on 16 vCPUs (Intel Xeon).", "relaxation with r²SCAN, 7 runs (301 to 302 atoms): 154 to 644 s each on 16 vCPUs (AMD EPYC).", "single point with r²SCAN, 4 runs (301 to 302 atoms): 286 to 1,072 s each on 32 vCPUs (AMD EPYC).", "relaxations with a learned potential, and not DFT (302 atoms): 14 s on one shared H100.", "single point with HSE06, 2 runs (301 to 302 atoms): 242 to 254 s each on one H200.", "single point with LAK, 2 runs (301 to 302 atoms): 704 to 968 s each on 32 vCPUs (AMD EPYC).", "single point with PBEsol, 2 runs (301 to 302 atoms): 631 to 643 s each on 32 vCPUs (AMD EPYC)."]}